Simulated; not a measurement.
{"formula": "Tl3Fe2Br8", "space_group": "P1", "property": "effective masses", "method": {"name": "r²SCAN+U+rVV10 without spin–orbit coupling or phonons, as the bare bands' conductivity masses, averaged over each edge's carriers at 300 K", "program": "The DFT code and BoltzTraP2 26.3.1"}, "notes": ["A carrier's mass is the harmonic mean over directions.", "The distance to the next band is the least at one k-point, among the states within 0.1 eV of the edge.", "Spin–orbit coupling on its heavy atoms can change the masses markedly.", "The moments are held in their order, which a real crystal may have lost at 300 K. Another order, even of nearly the same energy, can halve or double a heavy mass.", "Values are capped at 50 mₑ. A heavier mass is only rough, and the interpolation's noise can make it far too light.", "These masses can depend strongly on the U, and with the same U two codes differed by a quarter in one of our tests. Real carriers in such a crystal may hop as small polarons, which are left out.", "The remaining notes are on the crystal's structure and ground state.", "In our tests on five chlorides and bromides, the gap in r²SCAN with a U was up to 1.5 eV too narrow.", "r²SCAN+U+rVV10 can choose the wrong magnetic order, or give one to a crystal that really has none.", "With a U, an order of the d orbitals can distort a crystal far more than it really does."], "caution": "Some of these results are doubtful; see the notes after them.", "structure": {"cell": {"a": 7.659, "b": 7.869, "c": 8.365, "alpha": 70.95, "beta": 74.88, "gamma": 65.96}, "sites": [["Tl", "1a", 0, 0, 0], ["Tl", "1a", 0.2205, 0.4934, 0.0749], ["Tl", "1a", 0.6097, 0.3573, 0.5568], ["Fe", "1a", 0.329, 0.948, 0.3719], ["Fe", "1a", 0.9027, 0.591, 0.7062], ["Br", "1a", 0.0188, 0.1634, 0.305], ["Br", "1a", 0.2096, 0.3143, 0.7811], ["Br", "1a", 0.3218, 0.7956, 0.6627], ["Br", "1a", 0.4421, 0.7265, 0.2033], ["Br", "1a", 0.522, 0.1396, 0.2985], ["Br", "1a", 0.6912, 0.4044, 0.8956], ["Br", "1a", 0.7721, 0.8907, 0.7938], ["Br", "1a", 0.9065, 0.6414, 0.4026]], "relaxed_in": "r²SCAN+U+rVV10 (U = 2.5 eV on Fe)", "starting_structure": "a calculated one from the Alexandria database"}, "values": {"electron_mass_mₑ": "over 50", "electron_masses_by_direction_mₑ": {"at 12° from [011]": "over 50", "at 23° from [1−10]": "over 50", "at 16° from [10−1]": "over 50"}, "electron_density_of_states_mass_mₑ": 22, "effective_density_of_conduction_states_at_300_K_per_cm3": 2.6e+21, "distance_to_the_next_conduction_band_of_its_spin_eV": 0.01, "hole_mass_mₑ": 8.4, "hole_masses_by_direction_mₑ": {"at 2° from b": 2.9, "at 5° from [10−1]": "over 50", "at 11° from [1−11]": "over 50"}, "hole_density_of_states_mass_mₑ": 7.0, "effective_density_of_valence_states_at_300_K_per_cm3": 4.6e+20, "distance_to_the_next_valence_band_of_its_spin_eV": 0.49}, "ground_state": {"method": "r²SCAN+U+rVV10", "program": "dft", "energy_above_hull_meV_per_atom": 62, "magnetic_order": "antiferromagnetic"}, "notes_on_the_results": {"notes": ["Electrons: 54 mₑ at 12° from [011], 96 at 23° from [1−10] and 130 at 16° from [10−1], with a harmonic mean of 81. Their density-of-states mass, with all bands and valleys, is 21.9 mₑ. At the edge's own wavevector, the next band of its spin lies 0.03 eV higher. Among the states within 0.1 eV of the edge, that vertical distance falls to about 0.01 eV.", "Holes: 2.94 mₑ at 2° from b, 60 at 5° from [10−1] and 570 at 11° from [1−11], with a harmonic mean of 8.36. Their density-of-states mass, with all bands and valleys, is 6.99 mₑ. At the edge's own wavevector, the next band of its spin lies 0.60 eV lower. Among the states within 0.1 eV of the edge, that vertical distance falls to about 0.49 eV.", "The magnetic cell is twice as large as the crystal's primitive cell. That folds the bands, so the next band can be the same one, brought from another wavevector.", "The remaining notes are on the crystal's structure and ground state.", "The crystal's relaxation began in space group C2/m with 13 atoms in the primitive cell, and didn't keep that symmetry."], "on_the_method": {"known_error": "We have no test on magnets or on bands as narrow as its electrons' and holes', whose masses depend strongly on the functional and the U, and whose real carriers often hop as small polarons."}}, "run_times": {"this_property": ["r²SCAN+U+rVV10 single point with band energies, 5 runs (26 atoms, 48 k-points, spin-polarised): from 52 s (bands at 1 k-point) to 11 min (bands at 219 k-points) on 16 vCPUs, summing to 31 min.", "BoltzTraP2, band interpolation and Boltzmann transport (26 atoms, 12 bands, 224 irreducible k-points): 3 s on 4 vCPUs (AMD EPYC).", "Together these used 8.3 vCPU-hours."]}}